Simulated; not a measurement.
{"formula": "NiPd3Si4", "space_group": "P2_1/m", "property": "phonon-limited electrical resistivity", "method": {"name": "Harmonic phonons and their coupling to the electrons by linear response in r²SCAN, without spin–orbit coupling, and then the Boltzmann equation, whose result our own script scales to the converged plasma energy", "program": "dft", "known_error": "In our tests it gave 0.35 to 1.6 times the measured resistivities of 37 compounds, and typically 0.85 times."}, "notes": ["The resistivity is the ordered model's. Scattering by disorder is left out, and can far outweigh the phonons', so the disordered alloy's may be many times higher.", "The mesh of phonons stands for a supercell 12 Å wide. The electrons' smearing of 0.4 eV, with which the phonons were calculated, can hide a weak charge-density wave. For the sums over the Fermi surface, the phonons and their coupling were interpolated onto a much denser mesh.", "The resistivity that is given without an axis is the inverse of the conductivity's mean over directions, the mean free path is a mean too, and the plasma energy a root mean square.", "In our tests on 20 superconductors, λ in r²SCAN was typically 1.5 times the value inferred from experiment."], "structure": {"cell": {"a": 5.471, "b": 3.431, "c": 12.009, "beta": 90.19}, "sites": [["Ni", "2e", 0.0029, 0.25, 0.1501], ["Pd", "2e", 0.0065, 0.25, 0.6601], ["Pd", "2e", 0.501, 0.25, 0.0936], ["Pd", "2e", 0.5048, 0.25, 0.5995], ["Si", "2e", 0.1565, 0.25, 0.9619], ["Si", "2e", 0.1767, 0.25, 0.463], ["Si", "2e", 0.6821, 0.25, 0.2787], ["Si", "2e", 0.6971, 0.25, 0.7975]], "relaxed_in": "r²SCAN", "starting_structure": "an ordered model of a disordered alloy, made by putting other elements into a structure from the Materials Project or the Crystallography Open Database and relaxing it with the learned potential PET-OMat"}, "values": {"resistivity_300K_microohm_cm": 17, "principal_resistivity_300K_microohm_cm": [14, 18, 20], "directions_of_principal_resistivity": ["at 2° to a", "along b", "at 2° to c"], "resistivity_rise_300K_percent_per_K": 0.37, "resistivity_77K_microohm_cm": 2.5, "resistivity_of_8nm_wire_along_best_of_three_axes_300K_microohm_cm": 21, "current_weighted_mean_free_path_300K_nm": 9.0, "drude_lifetime_300K_fs": 11, "electronic_thermal_conductivity_by_wiedemann_franz_300K_W_per_m_K": 44, "plasma_energy_eV": 5.1, "principal_plasma_energy_eV": [4.4, 5.1, 5.6], "directions_of_principal_plasma_energy": ["at 2° to c", "along b", "at 2° to a"], "root_mean_square_fermi_speed_1e6_m_per_s": 0.73, "states_of_both_spins_at_fermi_level_per_eV_per_atom": 0.26, "electron_phonon_coupling_lambda": 0.35, "transport_electron_phonon_coupling": 0.39, "phonon_energy_below_which_half_of_the_transport_coupling_lies_meV": 16, "phonon_energy_below_which_half_of_the_resistivity_at_77K_lies_meV": 14}, "ground_state": {"method": "r²SCAN", "program": "dft", "energy_above_hull_meV_per_atom": 37, "magnetic_order": "none"}, "notes_on_the_results": {"notes": ["In μΩ cm, the resistivity is 1207 times the transport coupling, λ_tr, over the square of the plasma energy in eV, times 0.94 for how fully 300 K excites the phonons, and times 0.97 for the rest: the current favours the states that scatter least, and the bands change within kT of the Fermi level. The rise with temperature and the value at 77 K are by Ziman's formula, which at 77 K lay 10 to 80% above the full Boltzmann equation in our tests.", "The wire is a square one along a, the best of three directions at right angles, whose walls scatter every electron diffusely. Wires in other directions may differ: in our two tests on cubic metals, they gave up to 7% more in NiAl, and about twice as much in ReO₃.", "The mean free path isn't scaled to the converged plasma energy, and its convergence with the mesh for the Fermi surface wasn't checked. With an eighth of the points on the mesh for the Fermi surface, the resistivity comes out 3% lower, and changes by up to 7% along single directions, and the wire's differs by 1%. That is usually mostly the coarser mesh's own error, and no error bar. The full mesh's density of states is within 3% of the converged one. The phonons' own mesh wasn't refined. At q = (0, 0, 0.5), q = (0, 0.5, 0.5), q = (0.5, 0, −0.5) and q = (0.5, 0.5, −0.5) in the reciprocal axes of the cell that is given, where a distortion would double the primitive cell, the phonons are merely interpolated, so an instability there could be missed."]}, "run_times": {"this_property": ["r²SCAN single point (16 atoms, 48 k-points): 13 s on 4 vCPUs (AMD EPYC).", "r²SCAN single point (16 atoms, 396 k-points): 18 s on 16 vCPUs (AMD EPYC).", "r²SCAN relaxation (16 atoms, 160 k-points, 6 steps): 13 s on 16 vCPUs (AMD EPYC).", "r²SCAN DFPT electron–phonon coupling with its ground state, Boltzmann resistivity and Eliashberg equations (16 atoms, 216 k-points, 8-point q-mesh, 4,096-point fine k- and q-mesh): 11 h on 60 vCPUs (Intel Xeon).", "Together these used 636 vCPU-hours."]}}